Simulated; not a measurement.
{"fragment": "SiF3", "formula": "SiF3", "face": "hexagonal MoSi₂(10-11)", "about": "Part of a network of reactions for the thermal atomic layer deposition of MoSi2 on itself. The slab was cut from the crystal at rev-vdW-DF2's lattice (a = 4.612, c = 6.600 Å), and is 6.8 Å thick, with its lowest 45% of atoms held and Si outermost. In rev-vdW-DF2 it had the lowest surface energy, by only 0.7%, of 24 endings of 6 low-index faces that aren't polar, each in its smallest cell, at chemical potentials midway between those of the film's equilibria with its two neighbouring solids. In rev-vdW-DF2's tests of this slab with Cl, CO and an adatom, a finer k-mesh than the energies' moved an energy of adsorption by up to 0.02 eV (1.5%), a wider cell (where the site was the same) by 0.02 eV (1.3%), and more held layers by 0.03 eV (2.0%), where the percentages are of those energies' mean size. The solid MoSi2 of a cycle's reactions is the usual form, against which this one's static energy is +0.028 eV an atom in rev-vdW-DF2. The film is taken to be this form of the crystal, though it may grow in another, or be amorphous.", "method": "Plane-wave PAW DFT. rev-vdW-DF2 made the structures and vibrations, from starts that learned potentials proposed, and r²SCAN+rVV10, optB88-vdW and RPBE are single points on those structures. optB88-vdW is close kin to rev-vdW-DF2, so their agreement shows little, and RPBE has no dispersion, so it binds large fragments too weakly. A star marks what is adsorbed. Each fragment is alone in its cell on a clean face, where a film that grows is crowded and rough. Energies are electronic, with no zero-point energy unless they say so. The slab is Mo18Si42, with its lowest 27 atoms held, in a cell of 1.07 nm² by 22.5 Å, with a dipole correction. Its k-mesh is 2×2 shifted for structures and 3×3 for energies, which are extrapolated from a Gaussian smearing of 0.2 eV. Each energy had a search for lower electronic states. rev-vdW-DF2's also tested for a magnet, and the other methods have spin only where it found one. Free molecules and solids were relaxed in rev-vdW-DF2 too, in cells and meshes of their own, and each method has one cutoff for them and the slab. Atoms count as bonded within 1.22 times the sum of their covalent radii plus 0.1 Å, and hollows of different stacking aren't told apart. Wavenumbers are with the slab held still, so by the reduced mass the stretch of a bond to one of its atoms is too low, by up to about half where that atom is much the lighter.", "search": "The learned potential PET-MAD relaxed 112 starts, which were made by docking it at random sites. It then tried 64 changes to the lowest. Another learned potential relaxed 144 more starts. DFT relaxed 5 of the proposed structures.", "known_errors": ["Against 9 binding energies of H, O and small molecules on Ru, Rh and Ir, derived from measurements, the mean absolute error was 0.33 eV (29% of the mean size) in rev-vdW-DF2, 0.49 (43%) in r²SCAN+rVV10, 0.33 (29%) in optB88-vdW and 0.29 (25%) in RPBE. In rev-vdW-DF2, all of them were too strong. RPBE's error is mostly that of NH₃ and two alkanes, which it binds too weakly or not at all. In rev-vdW-DF2, 7 differences between them of over 0.2 eV (0.61 on average) were 25% off, and 100% had the right sign. So rev-vdW-DF2 missed our pass mark (0.2 eV and 25%, with differences under 50% off and 85% right in sign). Trends between faces are barely tested. No measured case had a halogen, a precursor or a large ligand, or was on Mo or a compound.", "A random 75 early fragments were searched again, about three times as hard and from another seed. In rev-vdW-DF2 that found a state over 0.1 eV lower (3% of a mean formation energy) in 6 of them, by at most 0.8 eV. The larger ones among them had had about 50 to 65 starts on PET-MAD, where later ones have 112."], "first_starts_that_became_something_else_on_PET-MAD": {"SiF2* + F*": 12}, "formation_energy_eV": {"reaction": "3 HF(g) + SiH4(g) → SiF3* + 3.5 H2(g)", "rev-vdW-DF2": -4.43, "r²SCAN+rVV10": -4.74, "optB88-vdW": -4.57, "RPBE": -3.47, "range": "1.27 eV, 30% of their mean size (0.31 eV without RPBE)", "signs": "agree"}, "in_rev-vdW-DF2": {"bonded": "Si to 1 Mo", "bonds_to_the_slab_Å": {"Si2–Mo(s)": [2.56]}, "own_bonds_Å": {"F1–Si2": 1.61, "Si2–F3": 1.64, "Si2–F4": 1.62}, "bader_charge_e": -0.37, "bader_charges_e": {"F1": -0.86, "Si2": 2.22, "F3": -0.86, "F4": -0.87}, "work_function_eV": {"clean": 5.07, "with_it": 5.68}, "d_band_centre_of_the_bonded_atoms_when_clean_eV": -0.1, "largest_move_of_a_slab_atom_Å": 0.13, "wavenumbers_cm-1": "41 54 66 161 164 167 288 303 414 724 783 845", "poses_and_their_eV_above_it_on_the_structures_mesh": [["Si to 1 Mo", 0.0], ["Si to 1 Si", 0.19]], "structure_Å": "F1 0.00 0.00 2.39; Si2 0.87 -0.88 1.37; F3 2.40 -0.62 1.91; F4 0.67 -2.40 1.89; Mo(s) 0.60 -0.39 -1.13"}, "run_times": ["a search for a fragment's poses with the learned potential PET-MAD (64 atoms): 395 s on 16 vCPUs (AMD EPYC).", "relaxations with a learned potential, and not DFT (64 atoms): 19 s on one shared H100.", "rev-vdW-DF2 relaxation of a slab, 6 runs (60 to 64 atoms): 35 to 336 s each on 16 vCPUs (AMD EPYC, Intel Xeon).", "rev-vdW-DF2 single point on a slab, with a search for lower electronic states, 3 runs (60 to 64 atoms): 17 to 202 s each on 16 vCPUs (AMD EPYC, Intel Xeon).", "r²SCAN+rVV10 single point on a slab, with a search for lower electronic states, 2 runs (60 to 64 atoms): 61 to 258 s each on 16 vCPUs (AMD EPYC, Intel Xeon).", "optB88-vdW single point on a slab, with a search for lower electronic states, 2 runs (60 to 64 atoms): 78 to 101 s each on 16 vCPUs (Intel Xeon).", "RPBE single point on a slab, with a search for lower electronic states, 2 runs (60 to 64 atoms): 34 to 49 s each on 16 vCPUs (Intel Xeon).", "rev-vdW-DF2 force constants of an adsorbate by finite differences in the DFT code (64 atoms): 440 s on 16 vCPUs (Intel Xeon)."]}